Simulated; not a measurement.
{"formula": "ScVGe", "space_group": "I4/mmm", "property": "relaxed structure and formation energy", "method": {"name": "r²SCAN", "program": "dft", "known_error": "On magnetic metals in our tests, it missed measured formation enthalpies by 0.08 eV per atom and volumes by 2% on average. Its competing phases and elements may have used any of our builds. Put on one zero, their energies agreed within 0.13 meV per atom in nine of ten, but about one magnetic run in fifty ended in another state."}, "notes": ["A learned potential took the relaxation's first steps, and DFT finished it. No distortion of lower symmetry was looked for, except any that an order of spins or orbitals brings, so the crystal may be unstable against one.", "The hull is built from a list of measured and predicted phases of these elements, in the same method. Most of those were relaxed by a learned potential and then loosely by DFT, which in a few left the potential's cell as it was.", "In our tests the cohesive energies of 22 transition metals missed by 0.4 eV per atom on average, and a compound carries its elements' errors in proportion.", "The states at the Fermi level are averaged over about 0.1 eV.", "The formation energy is relative to hcp Sc (ferromagnetic in r²SCAN, unlike the real metal; the moments lower that metal by about 40 meV per Sc atom), bcc V and diamond Ge.", "r²SCAN can give a metal moments that are too large, or that the real one lacks, and can choose the wrong order.", "r²SCAN's large moments on V made several metals' volumes over 5% too large in our tests."], "values": {"formation_energy_eV_per_atom": -0.704, "energy_above_hull_meV_per_atom": 0, "cohesive_energy_eV_per_atom": 4.9, "band_gap_eV": 0.0, "states_at_fermi_level_per_eV_per_atom": 0.46, "unenhanced_sommerfeld_coefficient_mJ_per_K2_per_mol_of_atoms": 1.07, "density_g_per_cm3": 5.26, "volume_Å3_per_atom": 17.74, "magnetic_order": "antiferromagnetic", "kind_of_order_is_decided_in_this_method": true, "net_moment_μB_per_formula_unit": 0.0, "dimensions_of_bonding": 3, "is_polar": false, "nearest_neighbours_Å": {"V–Ge": 2.68, "Sc–Ge": 2.78}, "neighbours": {"Sc": "5 Ge (4 at 2.78 and 1 at 2.87 Å), 4 V at 3.10 Å and 4 Sc at 3.58 Å", "V": "4 Ge at 2.68 Å, 4 V at 2.73 Å and 4 Sc at 3.10 Å [cuboctahedron]", "Ge": "4 V at 2.68 Å and 5 Sc (4 at 2.78 and 1 at 2.87 Å)"}, "shortest_distances_of_other_pairs_Å": {"Ge–Ge": 3.73}, "lowest_mixture_of_other_formulas": [{"formula": "V3Ge", "space_group": "Pm-3n", "share_of_atoms": 0.444, "formation_energy_eV_per_atom": -0.384, "structure_is_from": "the Materials Project"}, {"formula": "Sc5Ge3", "space_group": "P6_3/mcm", "share_of_atoms": 0.296, "formation_energy_eV_per_atom": -0.919, "structure_is_from": "the Materials Project"}, {"formula": "Sc4Ge3", "space_group": "I-43d", "share_of_atoms": 0.259, "formation_energy_eV_per_atom": -0.928, "structure_is_from": "OQMD"}], "energy_above_that_mixture_meV_per_atom": -20}, "structure": {"cell": {"a": 3.858, "c": 14.304}, "sites": [["Sc", "4e", 0, 0, 0.1692], ["V", "4c", 0, 0.5, 0], ["Ge", "4e", 0, 0, 0.3696]], "relaxed_in": "r²SCAN", "before_relaxation": {"source": "a calculated one, made by putting other elements into a structure from the Materials Project or the Crystallography Open Database and relaxing it with the learned potential PET-OMat", "space_group": "I4/mmm", "cell": {"a": 3.766, "c": 14.526}, "sites": [["Sc", "4e", 0, 0, 0.1737], ["V", "4c", 0, 0.5, 0], ["Ge", "4e", 0, 0, 0.373]]}}, "notes_on_the_results": {"notes": ["Another structure of this formula, one from Alexandria in space group P4/nmm, lies 14 meV per atom above the crystal."]}, "run_times": {"relaxation_and_ground_state": ["r²SCAN single point, 20 runs: from 5 s (6 atoms, 100 k-points, spin-polarised) to 79 s (12 atoms, 288 k-points, spin-polarised, light settings) on 4 vCPUs, summing to 7.6 min.", "r²SCAN single point, 7 runs (12 atoms, spin-polarised): from 4 s (200 k-points, light settings) to 42 s (480 k-points) on 16 vCPUs, summing to 2.5 min.", "r²SCAN relaxation, 3 runs (6 atoms, 400 k-points, spin-polarised): from 20 s (7 steps) to 31 s (6 steps) on 4 vCPUs (Intel Xeon), summing to 80 s.", "r²SCAN relaxation (12 atoms, 200 k-points, spin-polarised, 7 steps): 6 s on one H100 GPU.", "r²SCAN relaxation, 2 runs (12 atoms, spin-polarised): 25 s (400 k-points, 4 steps) and 28 s (200 k-points, 8 steps) on 16 vCPUs.", "r²SCAN single point with band energies (12 atoms, 400 k-points, bands at 123 k-points, spin-polarised): 28 s on 16 vCPUs (Intel Xeon).", "Together these used 97 vCPU-minutes and 6 s of an H100."]}}